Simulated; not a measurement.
{"formula": "RbY2InSe4", "space_group": "P-6m2", "property": "refractive index and optical absorption", "method": {"name": "r²SCAN+rVV10 by independent particles, moved to HSE06's gap, without excitons, local fields, phonons or spin–orbit coupling", "program": "dft", "known_error": "In our tests on 54 crystals with direct gaps over 1.2 eV, it missed the refractive index measured below the gap by 3% on average, while Abbe numbers were about a quarter too high, and absorption near the edge was often only half the measured."}, "notes": ["The onsets share the error of HSE06's gap. In our tests on 150 semiconductors to which it gave 1 to 4 eV, HSE06 missed the measured gap by 0.3 eV on average, and was up to about 1 eV too narrow in ionic ones.", "The remaining notes are on the crystal's structure and ground state.", "The gap in r²SCAN+rVV10 is typically 20 to 30% too narrow, by our tests."], "caution": "Some of these results are doubtful; see the notes after them.", "structure": {"cell": {"a": 4.146, "c": 15.624}, "sites": [["Rb", "1a", 0, 0, 0], ["Y", "2h", "1/3", "2/3", 0.2549], ["In", "1f", "2/3", "1/3", 0.5], ["Se", "2g", 0, 0, 0.357], ["Se", "2i", "2/3", "1/3", 0.1536]], "relaxed_in": "r²SCAN+rVV10", "starting_structure": "a calculated one from the Open Quantum Materials Database"}, "values": {"refractive_index_at_long_wavelengths": 2.55, "electronic_permittivity": 6.49, "refractive_index_at_589_nm": 2.78, "refractive_index_at_589_nm_by_polarisation": {"across c": 2.76, "along c": 2.81}, "birefringence_at_long_wavelengths": 0.035, "birefringence_at_589_nm": 0.052, "abbe_number": null, "onset_of_direct_absorption_at_1_per_μm_eV": 2.86, "onset_above_band_gap_eV": 0.92, "onset_of_direct_absorption_at_10_per_μm_eV": 3.21, "direct_absorption_at_589_nm_per_μm": 0, "efficiency_of_an_ideal_solar_cell_0.5_μm_thick_by_direct_absorption_percent": 3.9}, "ground_state": {"method": "r²SCAN+rVV10", "program": "dft", "energy_above_hull_meV_per_atom": 20, "magnetic_order": "none"}, "notes_on_the_results": {"notes": ["Every transition is moved up by 0.46 eV, which makes the least direct gap 2.86 eV, as in HSE06. The band gap in HSE06 is 1.94 eV, and without phonons nothing is absorbed between the two.", "The transition across r²SCAN+rVV10's least direct gap, at L, is weak: its Kane energy 2|p|²/m is 0.69 eV, as a mean over polarisations (0.00 across c and 2.1 along c). The first transition at that point whose mean Kane energy is 1 eV or more lies 0.82 eV higher.", "The polarisations' onsets lie close together: their spread, from where one reaches 1 per μm to where all do, is 0.06 eV.", "Up to 10 eV, the mean ε₂, smoothed by 0.1 eV, has peaks of 13 at 4.1 eV, 11 at 5.0 eV and 5.4 at 7.9 eV.", "The mean index rises by 0.2317 from 656 to 486 nm, for an Abbe number of 7.7, which doesn't count, since with phonons the crystal would absorb some of that light across its indirect gap.", "Sunlight (AM1.5G) offers 15.9 mA/cm² above the band gap of 1.94 eV, of which a film 500 nm thick on a mirror, with no reflection at its front, absorbs 2.6 by direct transitions. With only the radiative loss of a perfect absorber with that gap, a film's efficiency would be 3.9%. With so indirect a gap a real film also absorbs with a phonon's help, as silicon does, and could be far more efficient."]}, "run_times": {"this_property": ["HSE06 single point with band energies (8 atoms, 72 k-points, bands at 2 k-points): 23 s on 16 vCPUs (AMD EPYC).", "r²SCAN+rVV10 single point with independent-particle optics (8 atoms, 98 k-points, 106 bands, k·p interpolation between the k-points): 73 s on 4 vCPUs (Intel Xeon).", "r²SCAN+rVV10 single point with independent-particle optics (8 atoms, 98 k-points, 1 k-point for the optics, 26 empty bands): 42 s on 4 vCPUs (Intel Xeon).", "Together these used 14 vCPU-minutes."]}}